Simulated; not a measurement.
{"formula": "MnZrBr6", "space_group": "P-31c", "property": "band gap", "method": {"name": "HSE06, without phonons or spin–orbit coupling", "program": "dft", "known_error": "We have no test on such magnets, and in our tests on 44 magnetic insulators of 3d metals HSE06 missed the measured gap by 0.7 eV on average."}, "notes": ["HSE06's band edges were sought on its k-mesh, at points where the ground state's bands lie at or near their edges, and where its own levels pointed to a narrower gap. So a place that symmetry doesn't fix is usually taken from those bands, and is only rough.", "Excitations within a partly filled d shell can absorb light far below this gap.", "Coordinates of k are in the reciprocal axes of the conventional cell.", "The remaining notes are on the crystal's structure and ground state.", "r²SCAN+U+rVV10 can choose the wrong magnetic order, or give one to a crystal that really has none."], "values": {"band_gap_eV": 3.38, "gap_type": "indirect", "valence_top_at": "near k = (0.15, 0.15, 0.18)", "conduction_bottom_at": "M", "least_direct_gap_eV": 3.42, "least_direct_gap_at": "M", "sizes_of_the_largest_moments_within_atomic_spheres_μB": {"Mn": 4.55}}, "structure": {"cell": {"a": 6.669, "c": 12.454}, "sites": [["Mn", "2a", 0, 0, 0.25], ["Zr", "2c", "1/3", "2/3", 0.25], ["Br", "12i", 0.0175, 0.3394, 0.1272]], "relaxed_in": "r²SCAN+U+rVV10 (U = 1.7 eV on Mn)", "starting_structure": "a calculated one, made by putting other elements into a structure from the Materials Project or the Crystallography Open Database and relaxing it with the learned potential PET-OMat"}, "ground_state": {"method": "r²SCAN+U+rVV10", "program": "dft", "energy_above_hull_meV_per_atom": 0, "band_gap_eV": 2.65, "magnetic_order": "antiferromagnetic"}, "run_times": {"this_property": ["HSE06 single point with band energies (16 atoms, 18 k-points, bands at 4 k-points, spin-polarised): 47 s on 16 vCPUs (AMD EPYC)."]}}